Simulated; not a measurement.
{"series": "CH2N(CH2)NH2*, on the clean faces of conductors", "what_changes": "the face", "about": "These values are gathered from the members' own records, and the series may have further members that aren't given here. A pair of members is compared in the methods that have both. The methods disagree on it if two put it in opposite orders, each by more than any stated margin, and it's otherwise too close to tell if one is within that margin. Signs are counted likewise. A percentage is null where the mean size is within the margin. Agreement between methods doesn't show that they're right.", "quantities": [{"quantity": "the energy of 2 CH4(g) + 2 NH3(g) → CH2N(CH2)NH2* + 4 H2(g), in eV", "methods_and_checks": ["Plane-wave PAW DFT. rev-vdW-DF2 made the structures and vibrations, from starts that learned potentials proposed, and r²SCAN+rVV10, optB88-vdW and RPBE are single points on those structures. optB88-vdW is close kin to rev-vdW-DF2, so their agreement shows little, and RPBE has no dispersion, so it binds large fragments too weakly. A star marks what is adsorbed. Each fragment is alone in its cell on a clean face, where a film that grows is crowded and rough. Energies are electronic, with no zero-point energy unless they say so. Against 9 binding energies of H, O and small molecules on Ru, Rh and Ir, derived from measurements, the mean absolute error was 0.33 eV (29% of the mean size) in rev-vdW-DF2, 0.49 (43%) in r²SCAN+rVV10, 0.33 (29%) in optB88-vdW and 0.29 (25%) in RPBE. In rev-vdW-DF2, all of them were too strong. RPBE's error is mostly that of NH₃ and two alkanes, which it binds too weakly or not at all. In rev-vdW-DF2, 7 differences between them of over 0.2 eV (0.61 on average) were 25% off, and 100% had the right sign. So rev-vdW-DF2 missed our pass mark (0.2 eV and 25%, with differences under 50% off and 85% right in sign). Trends between faces are barely tested. No measured case had a halogen, a precursor or a large ligand, or was on Mo or a compound."], "members": [{"member": "Cu(111)", "rev-vdW-DF2": 3.95, "r²SCAN+rVV10": 4.13, "optB88-vdW": 3.9, "RPBE": 5.58}, {"member": "Ir(111)", "rev-vdW-DF2": 1.91, "r²SCAN+rVV10": 2.01, "optB88-vdW": 1.94, "RPBE": 3.74}], "agreement": {"margin": 0.05, "all methods but RPBE": {"on_each_member's_sign": {"agree": 2, "disagree": 0}, "on_each_pair's_order": {"agree": 1, "disagree": 0}}, "all methods": {"on_each_member's_sign": {"agree": 2, "disagree": 0}, "on_each_pair's_order": {"agree": 1, "disagree": 0}}, "r²SCAN+rVV10 against rev-vdW-DF2": {"on_each_member's_sign": {"agree": 2, "disagree": 0}, "on_each_pair's_order": {"agree": 1, "disagree": 0}, "mean_difference": 0.14, "mean_absolute_difference_as_percent_of_the_mean_size": 4.8, "mean_absolute_difference_in_changes_between_members_as_percent_of_their_mean_size": 3.9}, "optB88-vdW against rev-vdW-DF2": {"on_each_member's_sign": {"agree": 2, "disagree": 0}, "on_each_pair's_order": {"agree": 1, "disagree": 0}, "mean_difference": -0.01, "mean_absolute_difference_as_percent_of_the_mean_size": 1.4, "mean_absolute_difference_in_changes_between_members_as_percent_of_their_mean_size": 3.9}, "RPBE against rev-vdW-DF2": {"on_each_member's_sign": {"agree": 2, "disagree": 0}, "on_each_pair's_order": {"agree": 1, "disagree": 0}, "mean_difference": 1.73, "mean_absolute_difference_as_percent_of_the_mean_size": 59.0, "mean_absolute_difference_in_changes_between_members_as_percent_of_their_mean_size": 9.8}}}]}